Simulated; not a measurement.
{"formula": "Ba3NpF10", "space_group": "Cmcm", "property": "magnetic ordering temperature, exchange couplings and magnons", "method": {"name": "r²SCAN+U (U = 1 eV on Np) fit to collinear orders' energies, with a classical Monte Carlo", "program": "The DFT code and UppASD 6.0.2", "known_error": "Our tests had too few crystals with such spins to give its error."}, "notes": ["These values belong to the calculated collinear order, which may well not be the real one, and another order would have others.", "The couplings are from the energies of collinear orders, with the relaxed crystal held. 14 runs were made, in cells of up to 56 atoms. The k-meshes have 12 to 24 points.", "The remaining notes are on the crystal's structure and ground state.", "The ground state's moments on neptunium are the spins alone, without the orbital moments that spin–orbit coupling brings. The real moments on neptunium, and their order, may be quite different, or they may vanish.", "r²SCAN+U can choose the wrong magnetic order, or give one to a crystal that really has none."], "caution": "Some of these results are doubtful; see the notes after them.", "values": {"curie_temperature_K": null}, "structure": {"cell": {"a": 11.146, "b": 13.416, "c": 6.28}, "sites": [["Ba", "4c", 0, 0.1092, 0.25], ["Ba", "8g", 0.2164, 0.3898, 0.25], ["Np", "4c", 0, 0.6803, 0.25], ["F", "8e", 0.1361, 0, 0], ["F", "8f", 0, 0.4003, 0.0538], ["F", "8g", 0.1704, 0.5893, 0.25], ["F", "16h", 0.1236, 0.227, 0.5286]], "relaxed_in": "r²SCAN+U (U = 1 eV on Np)", "starting_structure": "a guess, made by putting other elements into another crystal's structure, and relaxing or resizing it with learned potentials"}, "ground_state": {"method": "r²SCAN+U", "program": "dft", "energy_above_hull_meV_per_atom": 0, "magnetic_order": "ferromagnetic", "kind_of_order_is_decided_in_this_method": false}, "notes_on_the_results": {"notes": ["Because of the f moments of Np, none of the figures below is given as a value.", "They are fitted to E = −Σ J e·e over pairs of unit vectors, so a positive J favours parallel spins. There are 5 couplings, out to 9.1 Å, which take in those of longer bonds. The fit misses the energies by 0.00 meV per spin, where those energies span 0.02 meV per spin. The spins are Np 3.0 μB, by the orders' net moments. Spin–orbit coupling is left out, and the functional describes the f moments of Np badly, so what follows may be far from the truth.", "No coupling reaches 0.01 meV, so its spins are as good as free, and there are no values.", "The remaining notes are on the crystal's structure and ground state.", "The magnetic order is undecided, since the lowest states are too close to rank with confidence."]}, "run_times": {"this_property": ["r²SCAN+U single point, 2 runs (28 atoms, 24 k-points, spin-polarised): 86 s to 2.6 min each on 4 vCPUs (Intel Xeon).", "r²SCAN+U single point, 12 runs (56 atoms, spin-polarised): from 49 s to 2.0 min (both of those: 12 k-points) on 16 vCPUs (Intel Xeon), summing to 16 min.", "Together these used 4.5 vCPU-hours."]}}